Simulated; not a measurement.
{"material": "amorphous Ta₀.₈Zr₀.₂O₂.₄ on Si", "family": "amorphous insulators on silicon, germanium and other cubic channels", "design": {"channel": "Si", "host": "Ta", "guest": "Zr", "share": 0.2, "nitrogen": 0}, "what": "one periodic stack of amorphous Ta₀.₈Zr₀.₂O₂.₄ and Si(001), with two interfaces", "formula": "Ta24Zr6O88Si88", "method": "A stack is periodic, with two abrupt interfaces on Si(001), and has no native oxide, interlayer, hydrogen or fixed charge. The insulator has just enough extra anions to take the electrons of the faces' cut bonds. The insulator was melted and quenched between the faces by the learned potential PET-MAD, with every mass set to 25 u, under restraints that keep the channel whole, its back bonds free of anions, the anions apart and the film unpolarised. Then r²SCAN relaxed it for up to about eight steps at one k-point, with the channel's inner planes held, and lined up the two sides by the potentials at their atoms. The insulator's edges are medians over 6 cells of the glass alone, which PET-MAD quenched and r²SCAN relaxed. They are from PBE0 with 1/ε∞ of exact exchange, in one snapshot of PET-MAD's zero-point and 300 K vibrations. The channel's edges are HSE06's at r²SCAN's lattice, with the valence edge raised as spin–orbit coupling raises r²SCAN's. The code is our DFT code, but for the channel's lattice and spin–orbit shift and the glass's ε∞, which are VASP's.", "check_against_measurements": {"summary": "This method failed its check, against internal photoemission from one group on 12 channels and photoemission from seven groups on silicon. Between channels, a change in the insulator's conduction edge over the channel's valence edge was 0.68 eV off (root mean square), where 0.5 was allowed and predicting no change gives 0.70. A change of insulator was 0.69 eV off for electrons, against 0.64, and 0.87 for holes, against 0.92. Without silica, both were about twice as far off as predicting no change. Against internal photoemission, the conduction edges of insulators other than silica lay 0.5 eV too low on silicon, on average, and 0.5 eV too high on germanium. Barriers for holes were 0.7 eV too high on average, and Al₂O₃'s and HfO₂'s on silicon 0.9 to 2.3 eV too high. Nine of the alloy channels weren't compared, SiGe among them. The channel's gap, which the barrier for electrons subtracts, is unchecked, as are the density, the permittivity and the bonds.", "properties": {}}, "caveats": ["The potential feels no long-range field, and it sets where the ions near the interface end up, and so the interface's dipole. Melting eight pairs again in r²SCAN moved their mean barriers by up to 0.7 eV, and the standard errors leave that out.", "A stack has a gap if r²SCAN gives it over 0.3 eV at its one k-point. The others are averaged in, and the mean is unsound if they are the majority.", "By our own rule, a cell is partly crystallised if its cations' strongest Bragg peak is over half a perfect crystal's. Glassy ones have 0.15 to 0.4 of it, and some lie between.", "The hybrid's gaps of these glasses can miss those of real films by about 2 eV either way. Silica's is 9.9 eV against a measured 8.9 (Afanas'ev and Stesmans, 2000)."], "against_photoemission": "This very pair wasn't compared. In the check's Ta₂O₅ on Si, the barrier for holes is 0.53 eV above one group's measured value. This design may miss by another amount.", "this_stack": {"electron_barrier_ev": 0.714, "hole_barrier_ev": 3.731, "r2scan_gap_at_one_k_point_ev": 0.656}, "mean_of_all_stacks": {"electron_barrier_ev": 0.73, "hole_barrier_ev": 3.716, "percent_with_a_gap": 100.0}, "partly_crystallised": false, "strongest_bragg_peak_of_the_cations": 0.231, "mean_atom_of_the_channel_faces": {"bonds_to_insulator_anions": 2.0, "bonds_to_insulator_cations": 0.0, "bonds_along_the_face": 0.0, "share_with_under_four_bonds": 0.0}, "largest_force_left_ev_angstrom": 0.188, "quench_ps": 14.1, "structure_from_learned_potential": {"lattice_angstrom": [[10.88, 0.0, 0.0], [0.0, 10.88, 0.0], [0.0, 0.0, 32.727]], "sites_fractional": [["Si", 0.9748, 0.9817, 0.4164], ["Si", 0.2707, 0.2462, 0.4206], ["Si", 0.9727, 0.4846, 0.4229], ["Si", 0.2678, 0.7724, 0.4067], ["Si", 0.4798, 0.9717, 0.4123], ["Si", 0.7689, 0.2762, 0.4206], ["Si", 0.455, 0.4758, 0.428], ["Si", 0.7681, 0.7726, 0.4209], ["Si", 0.122, 0.3691, 0.3816], ["Si", 0.3786, 0.1239, 0.3733], ["Si", 0.1195, 0.8837, 0.3714], ["Si", 0.375, 0.6148, 0.3752], ["Si", 0.6172, 0.3824, 0.382], ["Si", 0.869, 0.1292, 0.3767], ["Si", 0.6276, 0.8675, 0.3741], ["Si", 0.8702, 0.6239, 0.3782], ["Si", 0.0004, 0.2498, 0.3351], ["Si", 0.2499, 0.0042, 0.3314], ["Si", 0.9968, 0.7466, 0.3336], ["Si", 0.2437, 0.4935, 0.3349], ["Si", 0.5049, 0.2542, 0.3345], ["Si", 0.7481, 0.0011, 0.3335], ["Si", 0.5007, 0.7427, 0.3332], ["Si", 0.7441, 0.5004, 0.3357], ["Si", 0.125, 0.125, 0.2909], ["Si", 0.375, 0.375, 0.2909], ["Si", 0.125, 0.625, 0.2909], ["Si", 0.375, 0.875, 0.2909], ["Si", 0.625, 0.125, 0.2909], ["Si", 0.875, 0.375, 0.2909], ["Si", 0.625, 0.625, 0.2909], ["Si", 0.875, 0.875, 0.2909], ["Si", 0.0, 0.0, 0.2493], ["Si", 0.25, 0.25, 0.2493], ["Si", 0.0, 0.5, 0.2493], ["Si", 0.25, 0.75, 0.2493], ["Si", 0.5, 0.0, 0.2493], ["Si", 0.75, 0.25, 0.2493], ["Si", 0.5, 0.5, 0.2493], ["Si", 0.75, 0.75, 0.2493], ["Si", 0.125, 0.375, 0.2078], ["Si", 0.375, 0.125, 0.2078], ["Si", 0.125, 0.875, 0.2078], ["Si", 0.375, 0.625, 0.2078], ["Si", 0.625, 0.375, 0.2078], ["Si", 0.875, 0.125, 0.2078], ["Si", 0.625, 0.875, 0.2078], ["Si", 0.875, 0.625, 0.2078], ["Si", 0.0, 0.25, 0.1662], ["Si", 0.25, 0.0, 0.1662], ["Si", 0.0, 0.75, 0.1662], ["Si", 0.25, 0.5, 0.1662], ["Si", 0.5, 0.25, 0.1662], ["Si", 0.75, 0.0, 0.1662], ["Si", 0.5, 0.75, 0.1662], ["Si", 0.75, 0.5, 0.1662], ["Si", 0.125, 0.125, 0.1247], ["Si", 0.375, 0.375, 0.1247], ["Si", 0.125, 0.625, 0.1247], ["Si", 0.375, 0.875, 0.1247], ["Si", 0.625, 0.125, 0.1247], ["Si", 0.875, 0.375, 0.1247], ["Si", 0.625, 0.625, 0.1247], ["Si", 0.875, 0.875, 0.1247], ["Si", 0.9915, 0.0035, 0.0837], ["Si", 0.2503, 0.2508, 0.0845], ["Si", 0.9915, 0.5055, 0.0836], ["Si", 0.2554, 0.7482, 0.084], ["Si", 0.4953, 0.9998, 0.0835], ["Si", 0.753, 0.2483, 0.0822], ["Si", 0.4967, 0.5028, 0.0827], ["Si", 0.7481, 0.7518, 0.0827], ["Si", 0.1182, 0.3746, 0.0468], ["Si", 0.3705, 0.1247, 0.0421], ["Si", 0.123, 0.875, 0.0482], ["Si", 0.3708, 0.6225, 0.0388], ["Si", 0.6284, 0.3808, 0.0435], ["Si", 0.8681, 0.1186, 0.0371], ["Si", 0.6139, 0.8694, 0.0423], ["Si", 0.8689, 0.6293, 0.0392], ["Si", 0.0183, 0.2388, 0.0032], ["Si", 0.2145, 0.0209, 0.0059], ["Si", 0.0262, 0.7354, 0.0048], ["Si", 0.2171, 0.5104, 0.0034], ["Si", 0.5195, 0.236, 0.0064], ["Si", 0.7069, 0.012, 0.9992], ["Si", 0.5159, 0.7274, 0.9973], ["Si", 0.726, 0.5202, 0.998], ["Ta", 0.1618, 0.4232, 0.7589], ["O", 0.1756, 0.0114, 0.7314], ["O", 0.4011, 0.3589, 0.802], ["O", 0.8535, 0.6349, 0.7206], ["O", 0.1552, 0.2512, 0.7603], ["O", 0.0945, 0.6235, 0.6358], ["Ta", 0.6362, 0.0971, 0.4972], ["Ta", 0.9638, 0.1293, 0.8732], ["Ta", 0.1778, 0.0144, 0.4917], ["O", 0.9475, 0.6498, 0.8261], ["O", 0.9968, 0.2859, 0.8555], ["O", 0.6643, 0.818, 0.6801], ["O", 0.5473, 0.02, 0.4532], ["O", 0.5547, 0.6859, 0.5368], ["O", 0.9285, 0.136, 0.7698], ["O", 0.6877, 0.9433, 0.9544], ["Zr", 0.7891, 0.2694, 0.7704], ["O", 0.8467, 0.195, 0.909], ["O", 0.3563, 0.6174, 0.5841], ["O", 0.7779, 0.4592, 0.9555], ["O", 0.2352, 0.1542, 0.458], ["O", 0.3629, 0.3576, 0.4357], ["O", 0.5114, 0.3579, 0.7078], ["O", 0.5105, 0.3385, 0.8805], ["O", 0.0046, 0.8353, 0.88], ["O", 0.6274, 0.3682, 0.7871], ["O", 0.304, 0.7752, 0.6659], ["O", 0.426, 0.1334, 0.5915], ["Ta", 0.0107, 0.6332, 0.687], ["O", 0.6769, 0.1987, 0.5467], ["O", 0.5307, 0.8996, 0.8048], ["Zr", 0.688, 0.8152, 0.5221], ["O", 0.4226, 0.1291, 0.8365], ["O", 0.6197, 0.1326, 0.9936], ["O", 0.6963, 0.4846, 0.6639], ["Zr", 0.2863, 0.0847, 0.8746], ["Ta", 0.6822, 0.9775, 0.8118], ["O", 0.5543, 0.9478, 0.5379], ["Ta", 0.5587, 0.9257, 0.9143], ["O", 0.9814, 0.3128, 0.9624], ["Zr", 0.2667, 0.8556, 0.7178], ["O", 0.8038, 0.4267, 0.8665], ["O", 0.4714, 0.4135, 0.5496], ["Ta", 0.9573, 0.7168, 0.5921], ["O", 0.3084, 0.4942, 0.7448], ["Ta", 0.9559, 0.477, 0.8378], ["O", 0.0943, 0.7555, 0.7119], ["O", 0.0441, 0.904, 0.7904], ["O", 0.2662, 0.8997, 0.8849], ["Ta", 0.0902, 0.086, 0.7745], ["O", 0.8716, 0.378, 0.4358], ["O", 0.2662, 0.4385, 0.963], ["Ta", 0.3555, 0.7054, 0.9025], ["Ta", 0.7146, 0.6428, 0.688], ["Ta", 0.431, 0.7542, 0.8136], ["O", 0.4947, 0.7952, 0.8758], ["Ta", 0.6019, 0.9707, 0.7015], ["O", 0.3067, 0.6802, 0.8485], ["Ta", 0.5262, 0.2548, 0.5665], ["O", 0.6518, 0.9788, 0.8704], ["O", 0.4439, 0.0433, 0.917], ["O", 0.3317, 0.9391, 0.4971], ["O", 0.7763, 0.8296, 0.8089], ["O", 0.1228, 0.4737, 0.8111], ["Ta", 0.5206, 0.2718, 0.8281], ["Ta", 0.9425, 0.8261, 0.8266], ["Ta", 0.3882, 0.0068, 0.5496], ["O", 0.513, 0.6162, 0.8015], ["O", 0.192, 0.7126, 0.444], ["Zr", 0.25, 0.7414, 0.6107], ["O", 0.7104, 0.2142, 0.4616], ["O", 0.4403, 0.9461, 0.7135], ["O", 0.338, 0.8851, 0.5853], ["O", 0.1224, 0.1342, 0.9948], ["O", 0.4686, 0.1611, 0.5167], ["O", 0.1126, 0.6153, 0.9952], ["O", 0.06, 0.4891, 0.7174], ["O", 0.8723, 0.676, 0.6456], ["O", 0.5911, 0.3047, 0.6184], ["O", 0.2775, 0.2545, 0.9019], ["O", 0.0277, 0.0331, 0.459], ["O", 0.6176, 0.1231, 0.6762], ["O", 0.2052, 0.7162, 0.9291], ["O", 0.7589, 0.9802, 0.5035], ["O", 0.4703, 0.7868, 0.9523], ["O", 0.4122, 0.5477, 0.9122], ["O", 0.8764, 0.0127, 0.8413], ["O", 0.8803, 0.8704, 0.4279], ["Ta", 0.8823, 0.3773, 0.9171], ["O", 0.5922, 0.6068, 0.7251], ["O", 0.6746, 0.1597, 0.8125], ["Ta", 0.6368, 0.3145, 0.6739], ["O", 0.3729, 0.8697, 0.4224], ["O", 0.6837, 0.9991, 0.7505], ["O", 0.8159, 0.7765, 0.5655], ["O", 0.1442, 0.0958, 0.8303], ["O", 0.4747, 0.3011, 0.9639], ["Ta", 0.1152, 0.6742, 0.4948], ["Ta", 0.3816, 0.3725, 0.9231], ["O", 0.0284, 0.6322, 0.5483], ["O", 0.2078, 0.0805, 0.542], ["O", 0.4729, 0.5348, 0.4731], ["Ta", 0.429, 0.5738, 0.5319], ["O", 0.0063, 0.8192, 0.9639], ["O", 0.2623, 0.609, 0.5129], ["O", 0.1042, 0.844, 0.5053], ["O", 0.8973, 0.4018, 0.7886], ["O", 0.62, 0.6225, 0.9862], ["O", 0.2325, 0.947, 0.9637], ["O", 0.0135, 0.5571, 0.465], ["O", 0.0862, 0.0559, 0.9074], ["Ta", 0.1229, 0.8752, 0.9224], ["O", 0.7689, 0.2875, 0.7118], ["Zr", 0.4935, 0.4747, 0.7576], ["O", 0.3236, 0.7812, 0.7704], ["O", 0.7166, 0.7417, 0.4664], ["O", 0.0048, 0.4848, 0.8974], ["O", 0.0739, 0.8332, 0.5997]]}, "structure_after_r2scan": {"lattice_angstrom": [[10.88, 0.0, 0.0], [0.0, 10.88, 0.0], [0.0, 0.0, 32.727]], "sites_fractional": [["Si", 0.9792, 0.9815, 0.4141], ["Si", 0.2728, 0.2477, 0.4175], ["Si", 0.9794, 0.4835, 0.42], ["Si", 0.274, 0.7708, 0.4034], ["Si", 0.4839, 0.9718, 0.409], ["Si", 0.7744, 0.2767, 0.4172], ["Si", 0.4612, 0.4741, 0.4235], ["Si", 0.7728, 0.7715, 0.4173], ["Si", 0.125, 0.3688, 0.38], ["Si", 0.3805, 0.1239, 0.3718], ["Si", 0.1233, 0.8831, 0.3704], ["Si", 0.3793, 0.6131, 0.3728], ["Si", 0.6209, 0.3816, 0.3802], ["Si", 0.8731, 0.1288, 0.3751], ["Si", 0.6311, 0.867, 0.3724], ["Si", 0.8747, 0.6223, 0.3767], ["Si", 0.0022, 0.2507, 0.3338], ["Si", 0.2513, 0.0046, 0.3306], ["Si", 0.9983, 0.7477, 0.3328], ["Si", 0.2448, 0.4934, 0.3336], ["Si", 0.5058, 0.2546, 0.3334], ["Si", 0.7502, 0.0017, 0.3325], ["Si", 0.5023, 0.7439, 0.3319], ["Si", 0.7464, 0.5008, 0.3344], ["Si", 0.125, 0.125, 0.2909], ["Si", 0.375, 0.375, 0.2909], ["Si", 0.125, 0.625, 0.2909], ["Si", 0.375, 0.875, 0.2909], ["Si", 0.625, 0.125, 0.2909], ["Si", 0.875, 0.375, 0.2909], ["Si", 0.625, 0.625, 0.2909], ["Si", 0.875, 0.875, 0.2909], ["Si", 0.0, 0.0, 0.2493], ["Si", 0.25, 0.25, 0.2493], ["Si", 0.0, 0.5, 0.2493], ["Si", 0.25, 0.75, 0.2493], ["Si", 0.5, 0.0, 0.2493], ["Si", 0.75, 0.25, 0.2493], ["Si", 0.5, 0.5, 0.2493], ["Si", 0.75, 0.75, 0.2493], ["Si", 0.125, 0.375, 0.2078], ["Si", 0.375, 0.125, 0.2078], ["Si", 0.125, 0.875, 0.2078], ["Si", 0.375, 0.625, 0.2078], ["Si", 0.625, 0.375, 0.2078], ["Si", 0.875, 0.125, 0.2078], ["Si", 0.625, 0.875, 0.2078], ["Si", 0.875, 0.625, 0.2078], ["Si", 0.0, 0.25, 0.1662], ["Si", 0.25, 0.0, 0.1662], ["Si", 0.0, 0.75, 0.1662], ["Si", 0.25, 0.5, 0.1662], ["Si", 0.5, 0.25, 0.1662], ["Si", 0.75, 0.0, 0.1662], ["Si", 0.5, 0.75, 0.1662], ["Si", 0.75, 0.5, 0.1662], ["Si", 0.125, 0.125, 0.1247], ["Si", 0.375, 0.375, 0.1247], ["Si", 0.125, 0.625, 0.1247], ["Si", 0.375, 0.875, 0.1247], ["Si", 0.625, 0.125, 0.1247], ["Si", 0.875, 0.375, 0.1247], ["Si", 0.625, 0.625, 0.1247], ["Si", 0.875, 0.875, 0.1247], ["Si", 0.9942, 0.001, 0.083], ["Si", 0.2522, 0.2502, 0.084], ["Si", 0.9939, 0.5051, 0.083], ["Si", 0.2564, 0.7479, 0.083], ["Si", 0.4952, 0.0006, 0.0827], ["Si", 0.7524, 0.2492, 0.0815], ["Si", 0.4996, 0.5016, 0.0814], ["Si", 0.7493, 0.7517, 0.0822], ["Si", 0.123, 0.376, 0.0459], ["Si", 0.3736, 0.1283, 0.0399], ["Si", 0.1279, 0.8767, 0.0458], ["Si", 0.3742, 0.6234, 0.0369], ["Si", 0.6338, 0.3836, 0.0402], ["Si", 0.8704, 0.1193, 0.0372], ["Si", 0.6161, 0.8715, 0.0413], ["Si", 0.8745, 0.6329, 0.0381], ["Si", 0.0212, 0.2384, 0.004], ["Si", 0.2177, 0.025, 0.0034], ["Si", 0.033, 0.736, 0.0021], ["Si", 0.2206, 0.5111, 0.0012], ["Si", 0.5247, 0.2378, 0.0034], ["Si", 0.7104, 0.0143, 0.9988], ["Si", 0.5218, 0.7289, 0.9957], ["Si", 0.7347, 0.5274, 0.9954], ["Ta", 0.2287, 0.4132, 0.7592], ["O", 0.2022, 0.0047, 0.7254], ["O", 0.4008, 0.3534, 0.7892], ["O", 0.8978, 0.6273, 0.7167], ["O", 0.197, 0.2426, 0.7533], ["O", 0.1394, 0.61, 0.6358], ["Ta", 0.6448, 0.0954, 0.4933], ["Ta", 0.9893, 0.1356, 0.8606], ["Ta", 0.1828, 0.0163, 0.489], ["O", 0.985, 0.6474, 0.8214], ["O", 0.9692, 0.2732, 0.8257], ["O", 0.7142, 0.8146, 0.677], ["O", 0.553, 0.0222, 0.4495], ["O", 0.5709, 0.6815, 0.5323], ["O", 0.9592, 0.138, 0.7566], ["O", 0.7012, 0.9436, 0.9534], ["Zr", 0.8174, 0.2702, 0.7732], ["O", 0.886, 0.2178, 0.8985], ["O", 0.3783, 0.6102, 0.5812], ["O", 0.7941, 0.4785, 0.9519], ["O", 0.2348, 0.1589, 0.4557], ["O", 0.3661, 0.3588, 0.4318], ["O", 0.5385, 0.3605, 0.7022], ["O", 0.5023, 0.3426, 0.8714], ["O", 0.0152, 0.8407, 0.8758], ["O", 0.638, 0.3645, 0.7852], ["O", 0.339, 0.782, 0.6608], ["O", 0.4383, 0.1287, 0.5884], ["Ta", 0.06, 0.6145, 0.6866], ["O", 0.6894, 0.1922, 0.5438], ["O", 0.5544, 0.899, 0.8026], ["Zr", 0.7005, 0.815, 0.5186], ["O", 0.4236, 0.1273, 0.8289], ["O", 0.6217, 0.1324, 0.9888], ["O", 0.7366, 0.4752, 0.6611], ["Zr", 0.2995, 0.0828, 0.8726], ["Ta", 0.7039, 0.9765, 0.8104], ["O", 0.5631, 0.946, 0.5326], ["Ta", 0.5756, 0.9258, 0.9125], ["O", 0.9811, 0.3182, 0.9641], ["Zr", 0.3034, 0.8544, 0.7139], ["O", 0.8304, 0.4489, 0.8646], ["O", 0.4927, 0.4088, 0.5462], ["Ta", 0.9728, 0.7128, 0.5875], ["O", 0.3523, 0.5225, 0.74], ["Ta", 0.9714, 0.472, 0.8298], ["O", 0.1384, 0.7425, 0.7097], ["O", 0.0675, 0.9079, 0.7868], ["O", 0.2792, 0.8983, 0.8812], ["Ta", 0.1161, 0.0884, 0.7668], ["O", 0.8769, 0.3781, 0.4325], ["O", 0.2681, 0.437, 0.9601], ["Ta", 0.3683, 0.7082, 0.9008], ["Ta", 0.762, 0.6376, 0.6834], ["Ta", 0.4547, 0.7526, 0.812], ["O", 0.5101, 0.7972, 0.8737], ["Ta", 0.6441, 0.9644, 0.6992], ["O", 0.3301, 0.6769, 0.8457], ["Ta", 0.5422, 0.2503, 0.5649], ["O", 0.6753, 0.9717, 0.8691], ["O", 0.4613, 0.0451, 0.9108], ["O", 0.3403, 0.9481, 0.4917], ["O", 0.8008, 0.8272, 0.8068], ["O", 0.1451, 0.457, 0.8055], ["Ta", 0.5202, 0.2708, 0.8209], ["Ta", 0.9677, 0.821, 0.8216], ["Ta", 0.396, 0.0073, 0.5455], ["O", 0.5429, 0.6199, 0.7976], ["O", 0.2017, 0.7048, 0.4404], ["Zr", 0.2736, 0.7328, 0.608], ["O", 0.7169, 0.2147, 0.4585], ["O", 0.4822, 0.9372, 0.7101], ["O", 0.3497, 0.8765, 0.5776], ["O", 0.1221, 0.1346, 0.9903], ["O", 0.4797, 0.1621, 0.5142], ["O", 0.1161, 0.6146, 0.9898], ["O", 0.1202, 0.4762, 0.7168], ["O", 0.9099, 0.6551, 0.641], ["O", 0.6137, 0.296, 0.617], ["O", 0.2827, 0.2531, 0.8985], ["O", 0.0304, 0.0313, 0.4573], ["O", 0.6578, 0.116, 0.6737], ["O", 0.2126, 0.7187, 0.924], ["O", 0.7679, 0.977, 0.4979], ["O", 0.4786, 0.789, 0.9494], ["O", 0.4191, 0.5483, 0.9106], ["O", 0.8926, 0.02, 0.835], ["O", 0.8842, 0.87, 0.4238], ["Ta", 0.9047, 0.3871, 0.9163], ["O", 0.6342, 0.6063, 0.7198], ["O", 0.6824, 0.158, 0.8103], ["Ta", 0.6679, 0.3108, 0.6718], ["O", 0.3784, 0.8682, 0.4192], ["O", 0.7184, 0.9949, 0.7494], ["O", 0.8348, 0.7803, 0.5619], ["O", 0.1542, 0.1085, 0.8257], ["O", 0.4823, 0.3005, 0.9591], ["Ta", 0.1297, 0.6698, 0.4916], ["Ta", 0.3826, 0.3737, 0.9209], ["O", 0.0418, 0.6225, 0.5455], ["O", 0.2158, 0.0778, 0.5399], ["O", 0.4829, 0.5319, 0.469], ["Ta", 0.4465, 0.5685, 0.5278], ["O", 0.0165, 0.8195, 0.9599], ["O", 0.2783, 0.6092, 0.5106], ["O", 0.1177, 0.8399, 0.5015], ["O", 0.8881, 0.4368, 0.7809], ["O", 0.6269, 0.6273, 0.9825], ["O", 0.2395, 0.9544, 0.9599], ["O", 0.0244, 0.5536, 0.4621], ["O", 0.1041, 0.0583, 0.8993], ["Ta", 0.132, 0.8789, 0.9197], ["O", 0.7867, 0.2847, 0.715], ["Zr", 0.5291, 0.4856, 0.7515], ["O", 0.3519, 0.7856, 0.7685], ["O", 0.7238, 0.7398, 0.4633], ["O", 0.0447, 0.4407, 0.8886], ["O", 0.0951, 0.8216, 0.5975]]}, "definitions": "The barrier for holes is the channel's valence edge less the insulator's, and that for electrons is the insulator's conduction edge less the channel's. By our own rule, the glass's valence edge passes over one filled level for every 20 anions, which in oxides usually puts it 0.2 to 0.7 eV under the highest, and with nitrogen can put it further. Its conduction edge passes over up to as many empty levels that are spread over fewer than ten atoms.", "run_times": ["r²SCAN and HSE06 on the channel's crystal in our DFT code (8 atoms): 26 s on 16 vCPUs (Intel Xeon).", "melt, quench and vibrations of the glass with PET-MAD, 6 runs (102 atoms): 1,715 to 2,335 s each on 4 vCPUs (AMD EPYC).", "r²SCAN relaxation of the glass in our DFT code, 6 runs (102 atoms): 155 to 706 s each on 16 vCPUs (AMD EPYC, Intel Xeon).", "levels of the glass in our DFT code, once with HSE06 and twice with dielectric-dependent PBE0, 6 runs (102 atoms): 249 to 494 s each on 16 vCPUs (AMD EPYC, Intel Xeon).", "melt and quench of the insulator on the channel with PET-MAD, 10 runs (206 atoms): 583 to 1,269 s each on 16 vCPUs (AMD EPYC, Intel Xeon).", "r²SCAN relaxation of the stack in our DFT code, 10 runs (206 atoms): 92 to 296 s each on 16 vCPUs (AMD EPYC, Intel Xeon)."]}